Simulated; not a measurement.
{"formula": "CuPtS4", "space_group": "C2/c", "property": "magnetic ground state among collinear orders", "method": {"name": "r²SCAN+rVV10", "program": "dft", "known_error": "On metals with no moment on V to Ni or in an f shell in our tests, it told rightly whether a magnet has a net moment or is an antiferromagnet in 4 of 7, gave moments to 7 of 18 that have no magnetic order, and made weak magnets' moments several times too large. Its competing phases and elements may have used any of our builds. Put on one zero, their energies agreed within 0.13 meV per atom in nine of ten, but about one magnetic run in fifty ended in another state."}, "notes": ["The moments are spins alone, and a site's is that within a sphere whose radius is about 0.4 of its atom's shortest bond.", "A label such as S1 counts that element's sites, in the structure's order.", "The values with spin–orbit coupling rest on a further run, with no atom moved and the spins started along c. All the others leave it out."], "caution": "Some of these results are doubtful; see the notes after them.", "values": {"magnetic_order": "antiferromagnetic", "kind_of_order_is_decided_in_this_method": true, "net_moment_μB_per_formula_unit": 0.0, "site_moments_μB": {"Cu": [0.2, -0.2], "S1": [0.05, -0.05], "S2": [0.05, -0.05]}, "with_spin_orbit": {"sizes_of_spin_moments_μB": {"Cu": 0.18}}, "without_it_on_the_same_k_points": {"sizes_of_spin_moments_μB": {"Cu": 0.19}}, "list_of_orders": [{"order": "the ground state's order (spins opposed in all of the Cu–Cu pairs at 4.68 Å, none at 5.44 Å and all at 5.47 Å)", "energy_meV_per_magnetic_atom": -4.9}, {"order": "spins opposed in none of the Cu–Cu pairs at 4.68 Å, none at 5.44 Å and all at 5.47 Å", "energy_meV_per_magnetic_atom": -3.6}, {"order": "parallel spins (0.1 μB on Cu)", "energy_meV_per_magnetic_atom": 0}, {"order": "no moments", "energy_meV_per_magnetic_atom": 1.6}]}, "structure": {"cell": {"a": 12.09, "b": 8.763, "c": 5.447, "beta": 115.51}, "sites": [["Cu", "4e", 0, 0.2206, 0.25], ["Pt", "4c", 0.25, 0.25, 0], ["S", "8f", 0.0695, 0.1413, 0.9482], ["S", "8f", 0.1863, 0.309, 0.5474]], "relaxed_in": "r²SCAN+rVV10", "starting_structure": "a calculated one from the Alexandria database"}, "ground_state": {"method": "r²SCAN+rVV10", "program": "dft", "energy_above_hull_meV_per_atom": 146}, "notes_on_the_results": {"notes": ["By their coarse meshes of k-points, the list's energies can be several meV off.", "Spins are opposed in all of the Cu–Cu pairs at 4.73 Å and in none at 5.45 Å. The spins form alternating (110) layers, 3.0 to 3.8 Å apart. Only some starts reach its moments, and DFT often gives such a metal moments that the real one lacks, so this one's may not be real.", "This is the lowest state found from 15 collinear starts. The list's distances and energies, per Cu, are from rougher runs with fewer k-points, on the structure relaxed from parallel spins. With the two compared states relaxed and with the full k-points, this state lies 7.8 meV per Cu below parallel spins.", "The ground state's bands, in r²SCAN+rVV10, touch or overlap only slightly, and that functional can close a real gap."]}}